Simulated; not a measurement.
{"film": "amorphous In–Ga–Zn oxide (In:Ga:Zn = 4:2:3)", "defect": "one N in place of an O", "series": "N atoms in place of O in amorphous In–Ga–Zn oxide (In:Ga:Zn = 4:2:3), from site to site", "method": "Plane-wave PAW DFT in our DFT code, at the one k-point (¼, ¼, ¼) and at the film's own fixed lattice. r²SCAN found the structures, with the middle of a smooth cutoff at 330 eV in the searches and then at 540 eV. HSE06, DD-PBE0 and HISS are single points at those structures, at 510 eV. DD-PBE0 has 1/ε∞ = 0.267 of exact exchange, by the film's calculated ε∞, and HISS is a double range-separated hybrid. An even number of electrons was relaxed without spin, and then tested for a lower magnetic state in r²SCAN, but not in the hybrids. \"HSE06, relaxed\" is no single point, but has each structure converged again in HSE06. At each charge DFT relaxed starting structures about the site. Where a first round of those gave a form of the wanted sort, with an even number of electrons, a learned potential proposed more. The lowest form of that sort was taken, which needn't be the lowest in the cell. Where hops were searched, it then settled, step by step, into any lower minimum that it reaches with its charge kept, either over less than 0.2 eV or, if that minimum is no hop away, by a way no higher than its lowest hop. The film wasn't annealed about it. At −1 it's the ion N³⁻ at the chosen O's site, or within 2.5 Å of it. At 0 that N has one hole, and at +1 it's bonded to a neighbouring O, wherever the two then lie. A lone N with two holes, or one that is bonded to several O, wasn't searched. A single hole counts as trapped if two atoms have at least 0.45 of its spin in r²SCAN, by Hirshfeld's moments. r²SCAN tends to spread a hole, and to distort the film too little about it. It may find none where a hybrid would, and the hybrids' single points may bind one too weakly. That, or a missed form, would make the correlation energy U too low. A formation energy has the Fermi level at the same method's conduction edge, counts N from ½N₂ and O from ½O₂ at rest, and has Kumagai and Oba's correction for a charge's images. A level (q/q′) is the Fermi level at which those charges' lowest forms tie. Unless they say otherwise, levels are counted from the same method's conduction edge in the perfect cell, with its atoms at rest, so a positive one is in the band. The valence edge is that cell's highest filled level, and a level under it means that the holes would rather be in the band. Two charges' forms may lie at different places, and what is calculated from both then includes the energy of that move. The edges are from a 2×2×2 mesh through Γ. Electrons that spread over more than a quarter of the atoms are the band's, and give no value. Atoms' charges and spins, lengths and harmonic wavenumbers are r²SCAN's, the last with all but the defect's own atoms held. A free energy adds the ideal gases, those atoms' modes and an O₂'s spin states, less the chosen O's three modes for each O of the film that those atoms include or replace, and no other change in the film's vibrations or edges. To see whether the glass itself had relaxed, each of r²SCAN's forms was undone and relaxed, which can miss a gain. A form one hop away wasn't, and may include one. It's the end of a hop that was recorded, and others may end lower. In, Ga and Zn count as bonded to O, F or N within 2.65, 2.35 and 2.5 Å, and to Cl within 0.35 more. Two anions are bonded within 2.1 Å, or 2.3 with Cl. A metal's count of O leaves out an added O₂. Its bond to O is broken or made if it passes that length by 0.15 Å on both sides. Coordinates are in Å from the middle of the defect's anions, or from the O that has most of a lone hole, as are a form's distances to the chosen site and to other forms. The film's change leaves out any atom that is added or taken out, with its bonds.", "film's_making": "The film is modelled by 6 cubic, periodic and stoichiometric cells of 168 atoms, with no surface and no hydrogen of their own. A learned potential cooled each from a melt, at 10 K/ps from 1,900 to 700 K, at no pressure. 2 more of this film's cells were dropped for beginning to crystallise. r²SCAN relaxed the cells to zero pressure, though a cube keeps a shear stress of about 1 GPa, and aged them: it put a vacancy (neutral, and +2) or a proton at each O, or a hydride beside each metal atom, relaxed, undid that and relaxed again, and kept any form that was over 0.04 eV lower with no O–O or metal–metal bond. A wider search can still find lower ones. A sputtered or ALD film isn't made so, and its structure may differ.", "known_errors": "At 30 sites of ten such defects in three compositions, r²SCAN's search was repeated with up to twice the starts and other random shakes. Of their 55 forms, 51 kept their energy within 0.05 eV. The other four differed by 0.3 to 0.5 eV (20 to 35% of r²SCAN's mean gap), two each way, so a search can miss a lower form. In cells four times as large, relaxed again in r²SCAN at the lower cutoff and with no new search, 55 formation energies moved by 0.13 eV, and 39 levels by 0.12 (root mean squares; both about 9% of that gap). Those of charged added O, of two holes and of two trapped electrons moved by up to 0.5. At the same structures, 16 r²SCAN levels differed in VASP by 0.04 eV, and 47 formation energies by 0.08 (root mean squares; 3 and 6% of that gap). From each method's conduction edge, 27 two-electron levels of added O, and of N, F or Cl in an O's place, lay on average 0.60 eV higher in r²SCAN than in the RPA with G₀W₀'s edge, and 0.42 higher in HSE06 (20 and 14% of G₀W₀'s gap). DD-PBE0's and HISS's differed from the RPA's by 2 and 4% of it (root mean squares).", "lab_check": "No energy or level of this defect in an amorphous film was compared with a measurement, so those and their trends with composition are unchecked. In crystals, the enthalpies of making Zn₃N₂, GaN and InN from their metals' oxides and N₂, with O₂ given off, were compared with measured ones, at 298 K and with r²SCAN's harmonic modes. HSE06's were 8% too low (0.39 eV for each N; a root mean square), which misses our bar of 0.2 eV, DD-PBE0's 8%, r²SCAN's 6% and HISS's 3%. HSE06's changes between metals were off by 22% of the measured changes, within our bar of 50%. In crystalline ZnO, the (0/−1) level's depth under the conduction edge was compared with a measured optical threshold. HSE06's was 45% too shallow (0.95 eV), which misses our bar of 0.3 eV, r²SCAN's 72%, DD-PBE0's 30% and HISS's 27%, though a threshold can overstate a level's depth. There HSE06 puts most of the neutral form's hole on N, as is observed. The level's change between oxides is unchecked. HSE06's gap of amorphous InGaZnO₄ is 21% under measured ones, and DD-PBE0's and HISS's are 8 to 9% over.", "cell": {"atoms": "In32 Ga16 Zn24 O96", "side_Å": 12.93, "film's_density_g/cm³": 6.04}, "site": "cell 2, site 113 (In3), an O that was chosen at random, apart from its cell's others", "that_O_in_the_perfect_film": {"its_metals_(and_how_many_O_each_has)": "In at 2.05 Å (5 O), In at 2.10 Å (5 O), In at 2.11 Å (6 O)", "Bader_charge_e": -1.29, "electron's_potential_energy_over_the_mean_at_O_eV": 0.27, "atoms_within_3.5_Å_of_it_xyz": "O 0.00 0.00 0.00; In -0.29 2.00 0.35; In -0.05 -1.13 1.77; In 0.35 -0.81 -1.92; O 1.41 -2.30 -0.68; O 2.06 -0.75 1.89; O -2.27 -1.04 1.61; O -1.51 -1.76 -1.87; Ga 2.69 -1.39 0.30; Zn -2.51 -1.79 -0.17; O -2.04 2.14 -0.90; O 1.80 2.46 0.55; O 0.38 2.94 -1.55; O -1.26 0.62 -3.08; O 1.88 0.40 -2.82; O 3.35 -0.12 -0.81; In 2.54 1.91 -1.35"}, "cell's_gap_eV": {"r²SCAN": 1.25, "HSE06": 2.36, "DD-PBE0": 3.23, "HISS": 3.31, "HSE06, relaxed": 2.39}, "calculated_static_permittivity_in_the_correction": 13.1, "charges": [{"charge": "+1", "starting_structures": "33", "it_is": "N bonded to an O", "bonds": ["O–N at 1.524 Å"], "its_anions": [{"atom": "O", "its_metals_(and_how_many_O_each_has)": "In at 2.15 Å (6 O), Ga at 2.33 Å (6 O), In at 2.58 Å (4 O)", "Bader_charge_e": -0.91}, {"atom": "N", "its_metals_(and_how_many_O_each_has)": "In at 2.08 Å (4 O), In at 2.22 Å (5 O), In at 2.25 Å (4 O)", "Bader_charge_e": -0.85}], "from_the_chosen_site_Å": 1.42, "film's_change": {"furthest_move": "O by 1.36 Å", "move_over_0.5_Å": "1 O, 1 Zn and 1 Ga", "bonds_broken": "1 Ga–O and 1 Zn–O", "bonds_made": "1 Zn–O"}, "atoms_within_3.5_Å_xyz": "O -0.64 0.29 -0.28; N 0.64 -0.29 0.28; In 1.24 1.59 0.92; In 1.59 -1.23 -1.50; O -0.27 -2.28 -1.41; Ga -1.47 -0.83 -2.14; O 0.13 0.10 -2.78; In 0.96 -1.56 2.12; Zn -1.34 -2.44 0.30; In -2.74 0.67 0.05; O 1.42 2.42 -1.07; O -1.24 -1.72 2.12; O -2.71 -1.41 -0.75; Ga 0.54 1.92 -2.63; O 0.14 2.30 2.46", "its_own_atoms'_wavenumbers_cm⁻¹": [740, 617, 507, 370, 260, 211], "highest_filled_Kohn–Sham_level,_where_it's_over_the_valence_edge_and_lies_at_the_defect,_from_the_conduction_edge_eV": {"HSE06": -2.12, "DD-PBE0": -2.96, "HISS": -2.99, "HSE06, relaxed": -2.0}, "formation_energy_eV": {"r²SCAN": 5.41, "HSE06": 5.59, "DD-PBE0": 6.0, "HISS": 6.3, "HSE06, relaxed": 5.59}, "of_which_the_images'_correction_in_r²SCAN_eV": 0.11, "to_add_for_a_free_energy_eV": {"against": "1 bar of N₂ and 0.2 bar of O₂"}}, {"charge": "0", "starting_structures": "7, of which 1 shared their charge with a band, or had no bond to hold it", "its_anions": [{"atom": "N", "its_metals_(and_how_many_O_each_has)": "In at 2.10 Å (4 O), In at 2.14 Å (4 O), In at 2.16 Å (5 O)", "Bader_charge_e": -1.11, "spin": 0.81}], "atoms_with_at_least_0.1_of_the_hole's_spin": [{"atom": "N", "its_metals_(and_how_many_O_each_has)": "In at 2.10 Å (4 O), In at 2.14 Å (4 O), In at 2.16 Å (5 O)", "Bader_charge_e": -1.11, "spin": 0.81, "is_the_defect's_own_atom": true}], "from_the_chosen_site_Å": 0.03, "film's_change": {"furthest_move": "O by 0.08 Å"}, "atoms_within_3.5_Å_xyz": "N 0.00 0.00 0.00; In -0.30 2.04 0.36; In -0.09 -1.17 1.79; In 0.35 -0.82 -1.96; O 2.03 -0.75 1.84; O 1.44 -2.35 -0.74; O -1.53 -1.75 -1.89; O -2.32 -1.05 1.59; Ga 2.69 -1.42 0.27; O -2.06 2.11 -0.91; O 1.80 2.47 0.52; Zn -2.54 -1.81 -0.19; O 0.36 2.96 -1.56; O -1.28 0.62 -3.11; O 3.33 -0.12 -0.83; O 1.89 0.39 -2.87; In 2.52 1.92 -1.39", "formation_energy_eV": {"r²SCAN": 4.46, "HSE06": 4.48, "DD-PBE0": 4.48, "HISS": 4.55, "HSE06, relaxed": 4.48}}, {"charge": "−1", "starting_structures": "22", "it_is": "a nitride ion", "its_anions": [{"atom": "N", "its_metals_(and_how_many_O_each_has)": "In at 2.09 Å (4 O), In at 2.10 Å (4 O), In at 2.14 Å (5 O), Zn at 2.23 Å (4 O)", "Bader_charge_e": -1.5}], "from_the_chosen_site_Å": 0.54, "film's_change": {"furthest_move": "O by 0.45 Å", "bonds_made": "1 In–O"}, "atoms_within_3.5_Å_xyz": "N 0.00 0.00 0.00; In 0.12 2.06 0.34; In 0.48 -0.91 1.83; In 0.84 -0.61 -1.87; Zn -1.73 -1.40 -0.11; O -1.02 -1.59 -2.04; O -1.89 -1.06 1.94; O 2.00 -2.14 -0.74; O -1.63 2.56 -0.91; O 2.59 -0.53 1.86; O -0.80 0.89 -3.07; Ga 3.22 -1.19 0.28; O 0.43 -3.09 1.47; O 2.26 2.61 0.54", "its_own_atoms'_wavenumbers_cm⁻¹": [617, 600, 339], "highest_filled_Kohn–Sham_level,_where_it's_over_the_valence_edge_and_lies_at_the_defect,_from_the_conduction_edge_eV": {"r²SCAN": -0.48, "HSE06": -1.38, "DD-PBE0": -2.2, "HISS": -2.11, "HSE06, relaxed": -1.39}, "formation_energy_eV": {"r²SCAN": 4.52, "HSE06": 4.34, "DD-PBE0": 4.01, "HISS": 4.3, "HSE06, relaxed": 4.3}, "of_which_the_images'_correction_in_r²SCAN_eV": 0.1, "to_add_for_a_free_energy_eV": {"against": "1 bar of N₂ and 0.2 bar of O₂", "100 °C": -0.05}}], "between_the_charges'_forms_in_r²SCAN_Å": {"+1 and 0": 1.4, "+1 and −1": 1.2, "0 and −1": 0.6}, "levels_from_the_conduction_edge_eV": {"(+1/−1)": {"r²SCAN": -0.45, "HSE06": -0.63, "DD-PBE0": -0.99, "HISS": -1.0, "HSE06, relaxed": -0.65}, "(+1/0)": {"r²SCAN": -0.95, "HSE06": -1.11, "DD-PBE0": -1.51, "HISS": -1.75, "HSE06, relaxed": -1.11}, "(0/−1)": {"r²SCAN": 0.06, "HSE06": -0.14, "DD-PBE0": -0.47, "HISS": -0.25, "HSE06, relaxed": -0.18}}, "those_levels_over_the_valence_edge_eV": {"(+1/−1)": {"r²SCAN": 0.81, "HSE06": 1.74, "DD-PBE0": 2.23, "HISS": 2.32, "HSE06, relaxed": 1.74}, "(+1/0)": {"r²SCAN": 0.3, "HSE06": 1.25, "DD-PBE0": 1.71, "HISS": 1.57, "HSE06, relaxed": 1.27}, "(0/−1)": {"r²SCAN": 1.31, "HSE06": 2.22, "DD-PBE0": 2.75, "HISS": 3.07, "HSE06, relaxed": 2.21}}, "correlation_energy_U,_the_second_electron's_level_less_the_first's_eV": {"r²SCAN": 1.01, "HSE06": 0.97, "DD-PBE0": 1.04, "HISS": 1.5, "HSE06, relaxed": 0.94}, "stablest_of_these_charges_at_the_conduction_edge,_before_any_hop": {"r²SCAN": "0", "HSE06": "−1", "DD-PBE0": "−1", "HISS": "−1", "HSE06, relaxed": "−1"}, "those_methods_agree_on_it": false, "formation_energy_of_this_site's_bare_vacancy,_before_any_settling_elsewhere,_by_charge_eV": {"+2": {"r²SCAN": 3.24, "HSE06": 3.52, "DD-PBE0": 4.31, "HISS": 4.81, "HSE06, relaxed": 3.58}, "0": {"r²SCAN": 3.29, "HSE06": 3.08, "DD-PBE0": 3.13, "HISS": 3.49, "HSE06, relaxed": 3.07}}, "energy_of_filling_it_from_½N₂,_with_electrons_at_the_conduction_edge_eV": {"from charge 0 to −1": {"r²SCAN": 1.22, "HSE06": 1.26, "DD-PBE0": 0.88, "HISS": 0.81, "HSE06, relaxed": 1.23}, "from charge +2 to −1": {"r²SCAN": 1.28, "HSE06": 0.82, "DD-PBE0": -0.3, "HISS": -0.51, "HSE06, relaxed": 0.72}}, "note_on_the_runs": "A run of rough relaxations has up to four, with the time of all and the steps of the longest.", "run_times": ["rough r²SCAN relaxations of a search, in our DFT code, 31 runs (168 atoms): 100 to 2,469 s each on 4 vCPUs (AMD EPYC, Intel Xeon).", "relaxations with a learned potential, and not DFT, 2 runs (168 atoms): 3 to 7 s each on one shared H100.", "r²SCAN relaxation and single point, in our DFT code, 4 runs (168 atoms): 175 to 396 s each on 8 vCPUs (AMD EPYC, Intel Xeon).", "single points in HSE06, DD-PBE0, HISS, with the search for lower states, in our DFT code, 3 runs (168 atoms): 41 to 96 s each on one H100.", "HSE06 relaxation and single point, in our DFT code, 3 runs (168 atoms): 27 to 47 s each on one H100.", "r²SCAN force constants by finite differences, in our DFT code, 3 runs (168 atoms): 164 to 586 s each on 8 vCPUs (AMD EPYC, Intel Xeon).", "the molecule N₂ in each method, with its modes, in our DFT code (2 atoms): 489 s on 8 vCPUs (Intel Xeon).", "the molecule O₂ in each method, in our DFT code (2 atoms): 291 s on 8 vCPUs (AMD EPYC).", "rough r²SCAN relaxations of a search, in our DFT code (168 atoms): 41 s on 8 vCPUs (AMD EPYC).", "single points in HSE06, DD-PBE0, HISS, with the search for lower states, in our DFT code (168 atoms): 38 s on one H200.", "HSE06 relaxation and single point, in our DFT code (168 atoms): 31 s on one H200.", "single points in r²SCAN, HSE06, DD-PBE0, HISS, with the search for lower states, in our DFT code (168 atoms): 125 s on one H200.", "single points in HSE06, with the search for lower states, in our DFT code (168 atoms): 36 s on one H200."]}